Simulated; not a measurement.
{"formula": "Sc5Ni4In", "space_group": "P4/mmm", "property": "Bader charges", "method": {"name": "r²SCAN, with Bader's analysis of the density", "program": "our DFT code", "known_error": "In our tests on over 100 crystals, our DFT code's and VASP's mean charges of an element differed by 0.01 e in the median, and by about 0.3 e at most, in perchlorates, where our DFT code's match a calculation with all the electrons."}, "notes": ["Sites are numbered by element in the order of the structure's list, and are given only where an element's atoms differ by 0.05 e or more.", "A Bader charge is not an oxidation state: in a salt it's usually smaller, and in an alloy it also counts how the atoms share the space.", "Our own script averages the atoms' charges, and gives any maximum of the density on a bond between two like atoms of a non-metal or metalloid to those atoms.", "Electrons between the atoms, as in an electride, count as an atom's unless the density has a maximum there."], "structure": {"cell": {"a": 3.156, "c": 17.006}, "sites": [["Sc", "1a", 0, 0, 0], ["Sc", "2g", 0, 0, 0.1843], ["Sc", "2g", 0, 0, 0.3677], ["Ni", "2h", 0.5, 0.5, 0.0911], ["Ni", "2h", 0.5, 0.5, 0.276], ["In", "1d", 0.5, 0.5, 0.5]], "relaxed_in": "r²SCAN", "starting_structure": "a calculated one from the Alexandria database"}, "values": {"mean_charges_e": {"Sc": 1.46, "Ni": -1.55, "In": -1.12}, "charges_of_unlike_sites_e": {"Sc1": 1.48, "Sc2": 1.49, "Sc3": 1.43, "Ni1": -1.49, "Ni2": -1.6}, "mean_basin_volumes_Å3": {"Sc": 11.3, "Ni": 20.8, "In": 29.7}}, "ground_state": {"method": "r²SCAN", "program": "our DFT code", "energy_above_hull_meV_per_atom": 13, "magnetic_order": "none"}, "run_times": {"this_property": ["Our DFT code, r²SCAN single point with Bader charges (10 atoms, 484 k-points): 28 s on 4 vCPUs (AMD EPYC)."]}}